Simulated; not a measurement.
{"formula": "TiIr6Zn5", "space_group": "Immm", "property": "Mössbauer parameters", "of": {"nucleus": "193Ir"}, "method": {"name": "r²SCAN", "program": "dft", "known_error": "These runs use's own PAW data, which differ from the ground state's."}, "notes": ["Spin–orbit coupling is left out, which can move the gradients at and beside Ir. In our tests it moved some heavy elements' by next to nothing, and Bi's in Bi₂Se₃ by over half."], "structure": {"cell": {"a": 4.263, "b": 6.035, "c": 12.769}, "sites": [["Ti", "2a", 0, 0, 0], ["Ir", "4h", 0, 0.2446, 0.5], ["Ir", "8l", 0, 0.2527, 0.1671], ["Zn", "2d", 0.5, 0, 0.5], ["Zn", "4i", 0, 0, 0.3312], ["Zn", "4j", 0.5, 0, 0.1633]], "relaxed_in": "r²SCAN", "starting_structure": "a calculated one from the Alexandria database"}, "values": {"sites": {"Ir1": {"isomer_shift_mm_per_s": -0.53, "quadrupole_splitting_mm_per_s": -0.75, "Vzz_1e21_V_per_m2": -4.61, "asymmetry": 0.55, "Vzz_axis": "along c"}, "Ir2": {"isomer_shift_mm_per_s": -0.84, "quadrupole_splitting_mm_per_s": 0.59, "Vzz_1e21_V_per_m2": 3.83, "asymmetry": 0.14, "Vzz_axis": "along its bonds to Ti and Zn"}}, "mean_isomer_shift_mm_per_s": -0.74}, "ground_state": {"method": "r²SCAN", "program": "dft", "energy_above_hull_meV_per_atom": 39, "magnetic_order": "none"}, "notes_on_the_results": {"notes": ["The parameters are for atoms at rest. Velocities are for the γ ray of 73 keV. The splitting has the sign of eQVzz, for the ground level's tabulated quadrupole moment Q of +751 mb (Stone, IAEA, INDC(NDS)-0833, 2021). A site's number counts its element's sites in the structure's order.", "By Löwdin's projections in the DFT code, Ir1's d orbitals hold 8.33 electrons, and dxy + dx²−y² − (dxz + dyz)/2 − dz² is −0.09, with z along the axis of Vzz; Ir2's d orbitals hold 8.37 electrons, and dxy + dx²−y² − (dxz + dyz)/2 − dz² is +0.07, with z along the axis of Vzz. These counts move charge from anions to cations, so they compare only between sites with like neighbours, and to about 0.03 electron. A positive imbalance makes Vzz more positive, but uneven p orbitals, which aren't counted, often outweigh it.", "The isomer shift is against Ir metal, from the density at the nucleus by a straight line that is fitted to the measured shifts of 7 sites. So few sites make the known error itself unsure, and five of them are complex ions, which we calculated in salts of our own choice."]}, "run_times": {"this_property": ["r²SCAN single point with electric field gradients (12 atoms, 1,125 k-points): 2.3 min on 4 vCPUs (Intel Xeon).", "r²SCAN single point with electric field gradients on a coarser k-mesh as a check (12 atoms, 540 k-points): 35 s on 4 vCPUs (Intel Xeon).", "r²SCAN single point (12 atoms, 540 k-points): 80 s on 4 vCPUs (Intel Xeon).", "Together these used 17 vCPU-minutes."]}}